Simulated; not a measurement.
{"formula": "AgCuS", "space_group": "Cmcm", "property": "Bader charges", "method": {"name": "r²SCAN, with Bader's analysis of the density", "program": "our DFT code", "known_error": "In our tests on over 100 crystals, our DFT code's and VASP's mean charges of an element differed by 0.01 e in the median, and by about 0.3 e at most, in perchlorates, where our DFT code's match a calculation with all the electrons."}, "notes": ["A Bader charge is not an oxidation state: in a salt it's usually smaller, and in an alloy it also counts how the atoms share the space.", "Our own script averages the atoms' charges, and gives any maximum of the density on a bond between two like atoms of a non-metal or metalloid to those atoms.", "The remaining notes are on the crystal's structure and ground state.", "r²SCAN puts Cu's and Ag's filled d levels too high, so such a compound's gap is typically 0.6 to 1.1 eV too narrow, and can close."], "structure": {"cell": {"a": 3.93, "b": 6.767, "c": 8.273}, "sites": [["Ag", "4a", 0, 0, 0], ["Cu", "4c", 0, 0.4708, 0.25], ["S", "4c", 0, 0.8072, 0.25]], "relaxed_in": "r²SCAN", "starting_structure": "a measured one from the Crystallography Open Database"}, "values": {"mean_charges_e": {"Ag": 0.34, "Cu": 0.44, "S": -0.78}, "mean_basin_volumes_Å3": {"Ag": 21.1, "Cu": 13.5, "S": 20.4}}, "ground_state": {"method": "r²SCAN", "program": "our DFT code", "energy_above_hull_meV_per_atom": 17, "magnetic_order": "none"}, "notes_on_the_results": {"notes": ["The remaining notes are on the crystal's structure and ground state.", "The crystal's relaxation began in space group Cmc2_1 with 6 atoms in the primitive cell, and ended within 0.03 Å of the higher symmetry of space group Cmcm."]}, "run_times": {"this_property": ["Our DFT code, r²SCAN single point with Bader charges (6 atoms, 384 k-points): 22 s on 4 vCPUs (AMD EPYC)."]}}